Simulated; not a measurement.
{"formula": "Sr2Ca6IrAu", "space_group": "Fm-3m", "property": "Mössbauer parameters", "of": {"nucleus": "193Ir"}, "method": {"name": "r²SCAN", "program": "dft", "known_error": "In our tests its isomer shifts missed 7 measured ones by 0.12 mm/s on average, of a range of 2.5, but none was in an alloy."}, "notes": ["The parameters are for atoms at rest. They are calculated with harder PAW data than usual. Velocities are for the γ ray of 73 keV.", "The isomer shift is against Ir metal, from the density at the nucleus by a straight line that is fitted to the measured shifts of 7 sites. So few sites make the known error itself unsure, and five of them are complex ions, which we calculated in salts of our own choice.", "The values leave out spin–orbit coupling."], "values": {"sites": {"Ir": {"isomer_shift_mm_per_s": 2.72, "quadrupole_splitting_mm_per_s": 0}}}, "structure": {"cell": {"a": 11.512}, "sites": [["Sr", "8c", 0.25, 0.25, 0.25], ["Ca", "24e", 0.2417, 0, 0], ["Ir", "4a", 0, 0, 0], ["Au", "4b", 0.5, 0.5, 0.5]], "relaxed_in": "r²SCAN", "starting_structure": "a calculated one from the Alexandria database"}, "ground_state": {"method": "r²SCAN", "program": "dft", "energy_above_hull_meV_per_atom": 36, "magnetic_order": "none"}, "notes_on_the_results": {"notes": ["By Löwdin's projections, Ir's d orbitals hold 8.41 electrons. These counts move charge from anions to cations, so they compare only between sites with like neighbours, and to about 0.03 electron."]}, "run_times": {"this_property": ["r²SCAN single point with electric field gradients (10 atoms, 10×10×10 k-mesh, 800 eV cutoff): 31 s on 16 vCPUs (Intel Xeon).", "r²SCAN single point with electric field gradients (10 atoms, 8×8×8 k-mesh, 800 eV cutoff): 35 s on 4 vCPUs (AMD EPYC).", "r²SCAN single point (10 atoms, 6×6×6 k-mesh): 15 s on 4 vCPUs (AMD EPYC).", "Together these used 12 vCPU-minutes."]}}